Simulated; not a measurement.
{"formula": "K5ReO6", "space_group": "C2/m", "property": "Bader charges", "method": {"name": "r²SCAN, with Bader's analysis of the density", "program": "our DFT code", "known_error": "In our tests on over 100 crystals, our DFT code's and VASP's mean charges of an element differed by 0.01 e in the median, and by about 0.3 e at most, in perchlorates, where our DFT code's match a calculation with all the electrons."}, "notes": ["A Bader charge is not an oxidation state: in a salt it's usually smaller, and in an alloy it also counts how the atoms share the space.", "Our own script averages the atoms' charges, and gives any maximum of the density on a bond between two like atoms of a non-metal or metalloid to those atoms.", "The values leave out spin–orbit coupling.", "The remaining notes are on the crystal's structure and ground state.", "The gap in r²SCAN is typically 20 to 30% too narrow, by our tests."], "values": {"mean_charges_e": {"K": 0.83, "Re": 3.08, "O": -1.21}, "mean_basin_volumes_Å3": {"K": 19.2, "Re": 8.9, "O": 15.5}}, "structure": {"cell": {"a": 6.337, "b": 10.846, "c": 6.166, "beta": 110.65}, "sites": [["K", "2a", 0, 0, 0], ["K", "4g", 0, 0.3322, 0], ["K", "4h", 0, 0.1662, 0.5], ["Re", "2d", 0, 0.5, 0.5], ["O", "4i", 0.3195, 0, 0.6875], ["O", "8j", 0.1868, 0.3763, 0.6921]], "relaxed_in": "r²SCAN", "starting_structure": "a calculated one, made by putting other elements into a structure from the Materials Project or the Crystallography Open Database and relaxing it with the learned potential PET-OMat"}, "ground_state": {"method": "r²SCAN", "program": "our DFT code", "energy_above_hull_meV_per_atom": 0, "magnetic_order": "none"}, "run_times": {"this_property": ["Our DFT code, r²SCAN single point with Bader charges (12 atoms, 6×6×6 k-mesh): 19 s on 4 vCPUs (AMD EPYC)."]}}